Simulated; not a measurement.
{"what": "Modifying a surface, as before an etch: added O, on bare Cu(110)", "coverage": "1 O atom in the cell, which is 1.4 per nm², or 1/8 for each (1×1) cell of the unreconstructed face", "series": "The coverage changes, through 1, 2, 4, 6, 8, 12 and 16 in the cell.", "method": "Plane-wave PAW DFT in our DFT code, with a smooth cutoff centred on 570 eV, a Γ-centred 3×5 mesh, a dipole correction, and Gaussian smearing of 0.2 eV, extrapolated to zero. Slabs and gases were relaxed in r²SCAN+rVV10. RPBE and rev-vdW-DF2 are single points on the r²SCAN+rVV10 structures and lattice, and of those only rev-vdW-DF2 has dispersion. The cell keeps the untreated lattice, so a modified layer can be strained. Energies have no zero-point, thermal or spin–orbit terms, and none is a barrier. Each slab's energy had a search for lower electronic states, spin-polarised ones included. Each gas is the lowest of a few shapes, in each functional's own lowest spin, which needn't be the measured ground state.", "starting_surface": "Cu₆₄, over 71.7 Å². The slab was cut from the bulk crystal, with 8 atomic layers. The lowest 3 are held at the bulk's places.", "search": "Basin hopping with short anneals, on the learned potentials PET-MAD-XS and PET-MAD-S (1.6), which have no spin, tried 4,281 structures, with the added atoms on the surface, in its bonds and beneath it. The lowest structures with other added elements were also tried here, first on a learned potential. The surface's own atoms could move, but none was added or lost. A structure didn't count if a molecule had come off, if two like added atoms had bonded, if one lay among the held atoms, or if it stood over 6 Å above the starting top. DFT calculated 3 of them and relaxed 3, with PET-MAD-S choosing the optimiser's steps. DFT ranked them without spin, apart from the few that had a search for lower states. The lowest in this cell needn't be the real surface's form, nor one that it can reach.", "known_errors": "This kind's check against measurements passed for structures, and missed for energies and levels. In r²SCAN+rVV10, 25 bond lengths of adatoms on metals, Si and Ge were off by a mean 1.3% (0.03 Å), and the commonest site was right in all 30 layers, though for I on Ni(100) the lowest structure was a rebuilt one, and not the measured overlayer. It overbound H, O, Cl and I on metals by a mean 12% of the bond to the free atom (0.41 eV in 14 cases, against a mark of 8%), and by 28% in the four with a halogen. On those 14, rev-vdW-DF2 erred by 12% and RPBE by 5%. They take the lowest calculated coverage, which can be below the measured one. In r²SCAN+rVV10, eight changes of a work function, ionisation energy or electron affinity were off by a mean 38% (0.51 eV, against a mark of 25%), and 11 of 12 measured signs were right. The largest error was 87% (2.6 eV), for O on diamond, where the search found a rebuilt layer that the real surface needn't have. Against nine measured enthalpies of reactions among main-group gases, the bare electronic energies were off by a mean 2% (0.16 eV) in r²SCAN+rVV10, 8% in RPBE, 5% in rev-vdW-DF2 and 2% in HSE06. Against four of tungsten's fluorides, which also lack spin–orbit coupling, r²SCAN+rVV10 overbound by a mean 7% (0.9 eV). Removal energies haven't been checked against measurements, and aren't etch rates. They can jump by several eV between coverages, with how well the hole heals. Of about 1,600 whose remaining atoms another calculation also reached, a fifth were over 10% lower with the rest in its lowest known form. RPBE's removal energies can be far below the others'. In one test each on Si, TiN and HfO₂, relaxing the slabs in RPBE at its own volume raised them by 1, 5 and 19% (up to 0.65 eV), which closed under a fifth of that difference. A second search, twice as hard and from another seed, ended over 0.05 eV a cell above or below the first in 3 of 78 plain overlayers, and in 33 of 76 rebuilt layers. Those 33 differed by a median 3% of the mean reaction energy (0.04 eV), and four by over 10%. On the same structures and one k-point, VASP differed from our DFT code by a mean 0.7% in both 173 reaction energies (0.01 eV) and 100 removal energies (0.03 eV).", "lowest_structure_in_r²SCAN+rVV10": "The added atoms lie on the surface, and break none of its back bonds.", "reaction_energies_eV (negative is downhill)": [{"reaction": "1/2 O₂(g) → O(surface)", "mean_from_the_starting_surface": {"r²SCAN+rVV10": -1.85, "RPBE": -1.16, "rev-vdW-DF2": -1.65}, "methods_on_its_sign": "they agree"}, {"reaction": "O(g) → O(surface)", "mean_from_the_starting_surface": {"r²SCAN+rVV10": -4.68, "RPBE": -4.05, "rev-vdW-DF2": -4.73}, "methods_on_its_sign": "they agree"}, {"reaction": "H₂O(g) → O(surface) + H₂(g)", "mean_from_the_starting_surface": {"r²SCAN+rVV10": 0.64, "RPBE": 1.21, "rev-vdW-DF2": 0.78}, "methods_on_its_sign": "they agree"}], "taking_off_an_atom": {"about": "The energy to take one atom of the surface into the gas, alone or with ligands from within 5 Å. PET-MAD-S ranked up to 12 unlike atoms that have enough within that reach, mostly with only their own and the nearest others, and DFT relaxed what the easiest of those left behind. That had no further search, so each value is an upper bound on its reaction's energy in this cell. A lone atom was taken from a modified site. Bonds and moves are net changes, since a like atom can drop into the hole. Only these products were tried.", "from_this_surface": [{"leaves_as": "Cu(g)", "its_unpaired_electrons_in_r²SCAN+rVV10": 1, "energy_eV": {"r²SCAN+rVV10": 4.39, "RPBE": 3.23, "rev-vdW-DF2": 3.84}, "methods_on_the_sign": "they agree", "bonds_cut": {"Cu–Cu": 7, "Cu–O": 1}, "net_bonds_gained_by_the_rest": {"Cu–O": 2}, "atoms_tried": 2, "largest_move_of_the_rest_Å": 1.36}, {"leaves_as": "CuO(g)", "its_unpaired_electrons_in_r²SCAN+rVV10": 1, "energy_eV": {"r²SCAN+rVV10": 5.84, "RPBE": 4.14, "rev-vdW-DF2": 5.16}, "methods_on_the_sign": "they agree", "bonds_cut": {"Cu–Cu": 7, "Cu–O": 2}, "its_ligands": "It had 1 of its 1 ligand already.", "atoms_tried": 9, "largest_move_of_the_rest_Å": 0.13}], "from_the_starting_surface": [{"leaves_as": "Cu(g)", "its_unpaired_electrons_in_r²SCAN+rVV10": 1, "energy_eV": {"r²SCAN+rVV10": 4.51, "RPBE": 3.31, "rev-vdW-DF2": 3.91}, "methods_on_the_sign": "they agree", "bonds_cut": {"Cu–Cu": 7}, "atoms_tried": 3, "largest_move_of_the_rest_Å": 0.06}]}, "the_modified_layer": {"about": "All in r²SCAN+rVV10, as means over each group. For the surface's own atoms, two numbers are the values before and after the modification. Bonds are judged by distance. A back bond joins two of the starting surface's atoms, other than H and terminal groups, and counts as broken once it's 25% longer or another atom has gone into it. ICOHP (more negative for a stronger covalent bond, and not a bond energy) and the bond order ICOBI come from our DFT code's own, still provisional projection, and compare only between bonds of the same elements. Bader's charges are left out where their basins are in doubt. Löwdin's depend on the projection, and show only trends.", "added_atoms": [{"atoms": "1 O, bonded to 3 Cu", "height_over_those_Å": 1.03, "Bader_charge_e": -1.03, "Löwdin_charge_e": -1.03, "O–Cu": {"length_Å": 1.896, "range_Å": [1.86, 1.97], "ICOHP_eV": -2.33, "ICOBI": 0.29}}], "lowest_and_highest_added_atom_over_the_starting_top_Å": [0.71, 0.71], "mean_distance_to_the_nearest_like_added_atom_Å": {"O": 7.12}, "the_surface's_atoms": [{"atoms": "3 Cu, bonded to 1 O of the added atoms", "rise_Å": 0.06, "Bader_charge_e": [-0.01, 0.28], "change_of_Löwdin_charge_e": 0.26, "back_bonds_an_atom": {"before": 8.3, "kept": 8.3}, "kept_back_bonds": {"to": "Cu", "length_Å": [2.49, 2.535], "ICOHP_eV": [-0.89, -0.75], "ICOBI": [0.129, 0.11]}}], "broken_back_bonds_in_the_cell": 0}, "levels_eV": {"work_function_before_and_after": {"r²SCAN+rVV10": [4.54, 4.75], "RPBE": [4.3, 4.5], "rev-vdW-DF2": [4.73, 4.94]}, "its_change": {"r²SCAN+rVV10": 0.21, "RPBE": 0.2, "rev-vdW-DF2": 0.21}}, "other_structures": {"others_that_r²SCAN+rVV10_relaxed_to_within_0.01_to_0.2_eV_a_cell": 2, "some_with_other_sites_or_bonds (which needn't be the next lowest)": [{"r²SCAN+rVV10_energy_above_this_one_eV_a_cell": 0.02, "added_atoms": "1 O bonded to 5 Cu. Broken bonds of the surface's own: 0."}]}, "structure": {"about": "Relaxed in r²SCAN+rVV10, in Cartesian Å, and without its 32 deepest atoms.", "cell": [[10.07, 0.0, 0.0], [0.0, 7.121, 0.0], [0.0, 0.0, 28.0]], "added": ["O 8.81 6.05 11.44"], "others": ["Cu 7.46 0.05 10.80", "Cu 0.08 0.05 10.80", "Cu 0.02 3.51 10.73", "Cu 7.53 3.51 10.73", "Cu 2.52 3.56 10.72", "Cu 5.02 3.56 10.72", "Cu 2.54 0.02 10.71", "Cu 5.01 0.02 10.71", "Cu 8.81 5.30 9.62", "Cu 3.77 5.34 9.59", "Cu 1.27 1.78 9.58", "Cu 6.28 1.78 9.58", "Cu 8.81 1.78 9.56", "Cu 6.27 5.34 9.56", "Cu 1.28 5.34 9.56", "Cu 3.77 1.79 9.56", "Cu 7.55 0.00 8.29", "Cu 0.00 0.00 8.29", "Cu 7.55 3.56 8.28", "Cu 10.07 3.56 8.28", "Cu 2.51 0.00 8.27", "Cu 5.04 0.00 8.27", "Cu 5.04 3.56 8.26", "Cu 2.51 3.56 8.26", "Cu 8.81 5.34 7.06", "Cu 3.78 1.78 7.03", "Cu 3.78 5.35 7.03", "Cu 8.81 1.77 7.03", "Cu 6.30 1.78 7.03", "Cu 1.25 1.78 7.03", "Cu 6.30 5.34 7.03", "Cu 1.25 5.34 7.03"]}, "second_code": {"method": "r²SCAN+rVV10 single points on the same structures, in our DFT code and in VASP (600 eV), in eV. Both use one k-point, so they compare the codes and aren't converged values.", "1/2 O₂(g) → O(surface)": {"our DFT code": -2.03, "VASP": -2.03}}, "run_times": ["r²SCAN+rVV10 relaxation of the starting surface in our DFT code, with other functionals' single points (64 atoms): 1,625 s on 16 vCPUs (AMD EPYC).", "r²SCAN+rVV10 relaxations of a gas in our DFT code, with other functionals' single points, 6 runs (1 to 3 atoms): 29 to 800 s each on 8 vCPUs (AMD EPYC).", "relaxations with the treatment undone, on the learned potential PET-MAD-S (1.6): 21 s on 32 vCPUs (Intel Xeon).", "r²SCAN+rVV10 relaxations of the surfaces that products leave behind, in our DFT code, with other functionals' single points, 2 runs (63 to 64 atoms): 877 to 1,467 s each on 32 vCPUs (AMD EPYC).", "basin hopping on the learned potentials PET-MAD-XS and PET-MAD-S (1.6), 2 runs (65 atoms): 496 to 850 s each on 16 vCPUs (AMD EPYC).", "r²SCAN+rVV10 relaxations of a coverage's candidates in our DFT code, with other functionals' single points (65 atoms): 981 s on 32 vCPUs (AMD EPYC).", "relaxations with a learned potential, and not DFT (65 atoms): 1 s on one shared H100.", "single point with r²SCAN+rVV10 in our DFT code, 2 runs (64 to 65 atoms): 83 to 109 s each on 16 vCPUs (AMD EPYC, Intel Xeon)."]}